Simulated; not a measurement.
{"formula": "Al7C3N3", "space_group": "P6_3mc", "property": "phonon spectrum", "method": {"name": "harmonic phonons by finite displacements in r²SCAN", "program": "The DFT code for the forces and phonopy 4.13 for the interpolation, with our own scripts for the force constants and sums", "known_error": "In our tests on crystals that r²SCAN makes metals without moments, the entropy at 298 K was typically 2% from the measured one and at worst 13% too low (13 crystals), the highest optical frequency at Γ, without any longitudinal shift, typically 4% and at worst 14% (14), and the zone's boundary wasn't tested."}, "notes": ["The force constants are from frozen waves at 8 distinct wavevectors, on a superlattice that is at least 12 Å across. The softest waves were calculated again with more k-points.", "The electrons are smeared by 0.15 eV, which weakens any anomaly that comes from the Fermi surface.", "The sums over the modes are given whether or not the crystal survives to each temperature, and leave out anharmonicity, thermal expansion and the electrons' part.", "The k-points can move a metal's low modes far: in our tests a denser mesh raised one by half in one metal, and made a large imaginary one real in another.", "An instability that the Fermi surface causes between the calculated wavevectors could be missed, as could a weak one to a uniform strain.", "The Debye temperature is that of a Debye spectrum with the same mean frequency, and can lie far from the usual one, which rests on the sound waves.", "The dispersion's lines are in the reciprocal axes of the conventional cell, and run from Γ up to the wave that doubles the primitive cell. A point with * is interpolated, which is least sure for the lowest branches, and can make a real mode imaginary."], "values": {"has_imaginary_modes": false, "highest_frequency_cm-1": 905, "optical_frequencies_at_gamma_cm-1": [58, 58, 63, 63, 107, 107, 114, 119, 127, 127, 157, 157, 170, 170, 187, 187, 210, 210, 212, 214, 214, 228, 285, 285, 285, 285, 302, 302, 302, 302, 306, 321, 369, 398, 409, 465, 465, 465, 465, 477, 481, 503, 503, 503, 503, 514, 514, 514, 514, 528, 528, 528, 528, 554, 558, 623, 637, 709, 716, 782, 787, 794, 794, 794, 794, 815, 818, 827, 827, 827, 827, 838, 846, 860, 862], "frequencies_at_zone_boundary_cm-1": {"A": [31, 31, 31, 31, 60, 60, 88, 88, 88, 88, 143, 143, 143, 143, 170, 170, 180, 180, 180, 180, 212, 212, 212, 212, 268, 268, 285, 285, 285, 285, 302, 302, 302, 302, 351, 351, 405, 405, 465, 465, 465, 465, 478, 478, 503, 503, 503, 503, 514, 514, 514, 514, 528, 528, 528, 528, 556, 556, 630, 630, 716, 716, 787, 787, 794, 794, 794, 794, 816, 816, 827, 827, 827, 827, 842, 842, 861, 861], "M": [191, 191, 228, 230, 236, 241, 256, 256, 261, 265, 267, 277, 279, 282, 287, 289, 296, 302, 303, 303, 314, 314, 316, 340, 364, 368, 368, 386, 391, 392, 401, 407, 444, 446, 462, 462, 470, 471, 485, 488, 495, 495, 516, 516, 517, 519, 540, 543, 565, 565, 574, 580, 588, 591, 595, 596, 627, 627, 697, 698, 701, 702, 734, 734, 751, 752, 754, 754, 783, 783, 817, 817, 845, 845, 845, 845, 864, 864], "L": [191, 191, 229, 229, 238, 238, 258, 258, 261, 261, 271, 271, 283, 283, 287, 287, 300, 300, 300, 300, 315, 315, 328, 328, 368, 368, 375, 375, 392, 392, 405, 405, 445, 445, 462, 462, 470, 470, 487, 487, 495, 495, 516, 516, 518, 518, 542, 542, 565, 565, 577, 577, 590, 590, 595, 595, 627, 627, 698, 698, 702, 702, 734, 734, 751, 751, 754, 754, 783, 783, 817, 817, 845, 845, 845, 845, 864, 864]}, "dispersion_cm-1": {"(ζ, 0, 0)": {"ζ = 0": [0, 0, 0, 58, 58, 63, 63, 107, 107, 114, 119, 127, 127, 157, 157, 170, 170, 187, 187, 210, 210, 212, 214, 214, 228, 285, 285, 285, 285, 302, 302, 302, 302, 306, 321, 369, 398, 409, 465, 465, 465, 465, 477, 481, 503, 503, 503, 503, 514, 514, 514, 514, 528, 528, 528, 528, 554, 558, 623, 637, 709, 716, 782, 787, 794, 794, 794, 794, 815, 818, 827, 827, 827, 827, 838, 846, 860, 862], "ζ = 1/4": [148, 151, 173, 175, 178, 188, 189, 193, 207, 212, 224, 228, 233, 246, 248, 265, 268, 269, 279, 283, 292, 304, 304, 305, 314, 331, 335, 336, 336, 345, 351, 365, 371, 391, 400, 405, 415, 446, 452, 465, 465, 481, 488, 500, 500, 504, 516, 516, 529, 531, 551, 551, 579, 587, 595, 609, 627, 642, 659, 677, 700, 719, 751, 762, 787, 788, 794, 801, 810, 810, 812, 816, 838, 838, 857, 857, 902, 902], "ζ = 1/2": [191, 191, 228, 230, 236, 241, 256, 256, 261, 265, 267, 277, 279, 282, 287, 289, 296, 302, 303, 303, 314, 314, 316, 340, 364, 368, 368, 386, 391, 392, 401, 407, 444, 446, 462, 462, 470, 471, 485, 488, 495, 495, 516, 516, 517, 519, 540, 543, 565, 565, 574, 580, 588, 591, 595, 596, 627, 627, 697, 698, 701, 702, 734, 734, 751, 752, 754, 754, 783, 783, 817, 817, 845, 845, 845, 845, 864, 864]}, "(ζ, ζ, 0)": {"ζ = 0": [0, 0, 0, 58, 58, 63, 63, 107, 107, 114, 119, 127, 127, 157, 157, 170, 170, 187, 187, 210, 210, 212, 214, 214, 228, 285, 285, 285, 285, 302, 302, 302, 302, 306, 321, 369, 398, 409, 465, 465, 465, 465, 477, 481, 503, 503, 503, 503, 514, 514, 514, 514, 528, 528, 528, 528, 554, 558, 623, 637, 709, 716, 782, 787, 794, 794, 794, 794, 815, 818, 827, 827, 827, 827, 838, 846, 860, 862], "ζ = 1/3*": [224, 227, 255, 255, 257, 262, 262, 270, 286, 286, 300, 314, 314, 317, 317, 324, 336, 354, 354, 356, 362, 362, 372, 372, 379, 379, 388, 388, 416, 424, 434, 434, 450, 450, 452, 459, 463, 463, 481, 485, 538, 538, 539, 540, 543, 543, 558, 558, 562, 564, 572, 572, 575, 575, 593, 593, 662, 662, 664, 664, 699, 699, 721, 721, 740, 741, 746, 746, 770, 770, 805, 805, 820, 820, 864, 864, 891, 891], "ζ = 1/2": [191, 191, 228, 230, 236, 241, 256, 256, 261, 265, 267, 277, 279, 282, 287, 289, 296, 302, 303, 303, 314, 314, 316, 340, 364, 368, 368, 386, 391, 392, 401, 407, 444, 446, 462, 462, 470, 471, 485, 488, 495, 495, 516, 516, 517, 519, 540, 543, 565, 565, 574, 580, 588, 591, 595, 596, 627, 627, 697, 698, 701, 702, 734, 734, 751, 752, 754, 754, 783, 783, 817, 817, 845, 845, 845, 845, 864, 864]}, "(0, 0, ζ)": {"ζ = 0": [0, 0, 0, 58, 58, 63, 63, 107, 107, 114, 119, 127, 127, 157, 157, 170, 170, 187, 187, 210, 210, 212, 214, 214, 228, 285, 285, 285, 285, 302, 302, 302, 302, 306, 321, 369, 398, 409, 465, 465, 465, 465, 477, 481, 503, 503, 503, 503, 514, 514, 514, 514, 528, 528, 528, 528, 554, 558, 623, 637, 709, 716, 782, 787, 794, 794, 794, 794, 815, 818, 827, 827, 827, 827, 838, 846, 860, 862], "ζ = 1/4*": [15, 15, 30, 45, 45, 75, 75, 89, 100, 100, 133, 133, 144, 152, 152, 174, 174, 185, 185, 194, 210, 210, 213, 213, 245, 285, 285, 285, 285, 290, 302, 302, 302, 302, 335, 364, 401, 408, 465, 465, 465, 465, 477, 480, 503, 503, 503, 503, 514, 514, 514, 514, 528, 528, 528, 528, 555, 558, 625, 635, 712, 716, 783, 788, 794, 794, 794, 794, 815, 818, 827, 827, 827, 827, 839, 845, 860, 861], "ζ = 1/2": [31, 31, 31, 31, 60, 60, 88, 88, 88, 88, 143, 143, 143, 143, 170, 170, 180, 180, 180, 180, 212, 212, 212, 212, 268, 268, 285, 285, 285, 285, 302, 302, 302, 302, 351, 351, 405, 405, 465, 465, 465, 465, 478, 478, 503, 503, 503, 503, 514, 514, 514, 514, 528, 528, 528, 528, 556, 556, 630, 630, 716, 716, 787, 787, 794, 794, 794, 794, 816, 816, 827, 827, 827, 827, 842, 842, 861, 861]}}, "density_of_states": {"bin_width_cm-1": 50, "percent_of_modes": [0, 0, 1, 3, 8, 11, 10, 7, 6, 7, 9, 8, 4, 3, 4, 7, 7, 4, 0]}, "mean_frequency_cm-1": 490, "mean_frequency_by_element_cm-1": {"Al": 386, "C": 667, "N": 555}, "debye_temperature_of_the_mean_frequency_K": 939, "widest_gap_cm-1": 0, "zero_point_energy_meV_per_atom": 91.1, "vibrational_free_energy_meV_per_atom": {"50 K": 91, "100 K": 91, "200 K": 87, "298 K": 78, "600 K": 19, "1000 K": -112}, "vibrational_entropy_J_per_K_mol_atoms": {"50 K": 0.2, "100 K": 1.4, "200 K": 6.2, "298 K": 11.6, "600 K": 25.2, "1000 K": 36.9}, "isochoric_heat_capacity_J_per_K_mol_atoms": {"50 K": 0.5, "100 K": 3.6, "200 K": 11.0, "298 K": 16.0, "600 K": 21.9, "1000 K": 23.8}, "isochoric_specific_heat_at_298_K_J_per_g_K": 0.779, "mean_on_site_force_constant_N_per_m": {"Al": 284, "C": 341, "N": 277}, "rms_displacement_along_one_axis_at_298_K_Å": {"Al": 0.061, "C": 0.061, "N": 0.062}, "rms_displacement_along_one_axis_at_0_K_Å": {"Al": 0.044, "C": 0.05, "N": 0.05}, "rms_displacement_by_axis_at_298_K_Å": {"Al": {"c": 0.059, "perpendicular to c": 0.062}, "C": {"c": 0.062, "perpendicular to c": 0.06}, "N": {"c": 0.058, "perpendicular to c": 0.064}}}, "structure": {"cell": {"a": 3.232, "c": 31.858}, "sites": [["Al", "2a", 0, 0, 0], ["Al", "2a", 0, 0, 0.1302], ["Al", "2a", 0, 0, 0.2807], ["Al", "2b", "1/3", "2/3", 0.0726], ["Al", "2b", "1/3", "2/3", 0.2019], ["Al", "2b", "1/3", "2/3", 0.3589], ["Al", "2b", "1/3", "2/3", 0.9206], ["C", "2a", 0, 0, 0.0601], ["C", "2a", 0, 0, 0.3888], ["C", "2b", "1/3", "2/3", 0.1409], ["N", "2a", 0, 0, 0.2231], ["N", "2b", "1/3", "2/3", 0.3012], ["N", "2b", "1/3", "2/3", 0.9773]], "relaxed_in": "r²SCAN", "starting_structure": "a measured one from the Crystallography Open Database"}, "ground_state": {"method": "r²SCAN", "program": "dft", "energy_above_hull_meV_per_atom": 110, "magnetic_order": "none"}, "notes_on_the_results": {"notes": ["The zone's boundary is listed only where a wave doubles the cell. The softest mode there has 71% of its kinetic energy on Al, 15% on N and 14% on C, and moves the atoms mostly perpendicular to c.", "The spectrum has no gap wider than 6 cm⁻¹."]}, "run_times": {"this_property": ["r²SCAN single point, 14 runs: from 19 s (26 atoms, 512 k-points) to 1.7 min (52 atoms, 256 k-points) on 16 vCPUs (AMD EPYC), summing to 18 min.", "r²SCAN single point, 148 runs: from 22 s (26 atoms, 512 k-points) to 10 min (52 atoms, 864 k-points) on 16 vCPUs, summing to 6.2 h.", "r²SCAN single point, 35 runs: from 4 s (26 atoms, 512 k-points) to 8 s (104 atoms, 128 k-points) on one H100 GPU, summing to 3.7 min.", "r²SCAN single point (26 atoms, 1,728 k-points): 2.0 min on 4 vCPUs (Intel Xeon 6975P-C).", "phonopy, phonon spectrum and thermal properties from given force constants (26 atoms): 4 s on 4 vCPUs (Intel Xeon).", "phonopy, phonon density of states from given force constants (26 atoms): 3 s on 4 vCPUs (AMD EPYC).", "phonopy, phonon dispersion from given force constants (26 atoms): 2 s on 4 vCPUs (Intel Xeon).", "Together these used 104 vCPU-hours and 3.7 min of an H100."]}}